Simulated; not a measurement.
{"formula": "LaGaOS2", "space_group": "Pbcm", "property": "orbital make-up of the electronic states", "method": {"name": "r²SCAN, with Löwdin's projections of the states", "program": "our DFT code", "known_error": "In our tests on 61 crystals, our DFT code and VASP agreed within 0.05 eV on a centre and 1 point on a share nine times in ten, but another choice of orbitals often changes a share by 10 to 60% of itself, and typically moves a centre by 0.1 eV, or by 0.3 for an early metal's d and 0.7 for a metal's p."}, "notes": ["Our DFT code projects the states on free atoms' orbitals, made orthogonal by Löwdin's method, and our own script averages over energy, so counts and shares are approximate.", "A shell's centre is the mean energy of the middle 80% of its filled states, over all its element's atoms, and its marks are the means around their 10% and 90% points. Its count includes its share of the bonds, so a formally empty shell has one too.", "Energies are from the valence-band top, and states are counted down to −12 eV, or −17 for Ga 4s. A shell may have gaps between its marks, so its centre is a mean and needn't be a level. Weight in a distant band can pull a mark far out, and the centre too.", "The shares of the highest filled and the lowest empty state are means over any states that are degenerate with them. Those within 0.3 eV can differ, since a flatter band nearby can outweigh that state.", "The rest of the states lies in shells that aren't named, such as most elements' outer s, or in no orbital, as between the atoms. Most metals' empty p shells aren't projected on, so their neighbours' counts and shares take in part of that weight.", "The d shell of La is wide enough to take in part of the neighbours' states, so its weight in the filled states can be too high.", "The f shell of La is empty in the free atom, so its count is mixed in from other states, and its weight in the filled states depends much on the projection.", "r²SCAN puts the empty f levels of La too low, so their share of the lowest empty states can be too high.", "The remaining notes are on the crystal's structure and ground state.", "A real form can lie above another if it is made at high pressure or temperature. DFT can also misrank two forms, as r²SCAN puts rutile above anatase, and hcp Co above bcc.", "The gap in r²SCAN is typically 20 to 30% too narrow, by our tests."], "caution": "Some of these results are doubtful; see the notes after them.", "values": {"filled_shells": {"La 5d": {"electrons_per_atom": 1.4, "centre_eV": -3.05, "lower_mark_eV": -7.5, "upper_mark_eV": -1.0}, "La 4f": {"electrons_per_atom": 0.2, "centre_eV": -2.13, "lower_mark_eV": -5.1, "upper_mark_eV": -0.5}, "Ga 4s": {"electrons_per_atom": 0.7, "centre_eV": -7.51, "lower_mark_eV": -12.8, "upper_mark_eV": -3.5}, "Ga 4p": {"electrons_per_atom": 1.1, "centre_eV": -4.89, "lower_mark_eV": -11.5, "upper_mark_eV": -2.1}, "O 2p": {"electrons_per_atom": 4.9, "centre_eV": -4.14, "lower_mark_eV": -6.6, "upper_mark_eV": -2.4}, "S 3p": {"electrons_per_atom": 4.6, "centre_eV": -2.21, "lower_mark_eV": -4.4, "upper_mark_eV": -0.7}}, "shares_within_0.3_eV_of_the_valence_band_top_percent": {"S 3p": 86, "La 5d": 7, "La 4f": 2, "O 2p": 2, "Ga 4p": 1, "the rest": 2}, "shares_within_0.3_eV_of_the_conduction_band_bottom_percent": {"La 4f": 50, "La 5d": 39, "Ga 4p": 2, "S 3p": 2, "O 2p": 1, "the rest": 7}, "shares_of_the_highest_filled_state_percent": {"S 3p": 84, "La 5d": 13, "O 2p": 2, "the rest": 1}, "shares_of_the_lowest_empty_state_percent": {"La 5d": 50, "La 4f": 38, "Ga 4p": 2, "O 2p": 1, "the rest": 9}}, "structure": {"cell": {"a": 5.791, "b": 11.51, "c": 5.574}, "sites": [["La", "4d", 0.1501, 0.1075, 0.25], ["Ga", "4d", 0.4815, 0.8351, 0.25], ["O", "4c", 0.3758, 0.25, 0], ["S", "4d", 0.0999, 0.8452, 0.25], ["S", "4d", 0.3427, 0.5096, 0.25]], "relaxed_in": "r²SCAN", "starting_structure": "a calculated one from the Materials Project"}, "ground_state": {"method": "r²SCAN", "program": "our DFT code", "energy_above_hull_meV_per_atom": 13, "magnetic_order": "none"}, "notes_on_the_results": {"notes": ["What a shell has below the lowest energy that is counted, as in the 2s bands of N, O and F, is left out, so its count can be short. That limit may run through a band here, so the marks and centres of Ga 4p may depend on it.", "The remaining notes are on the crystal's structure and ground state.", "The crystal lies 13 meV per atom above another structure of this formula, one built by analogy with a form of LaGaOSe₂, in space group Pca2_1."]}, "run_times": {"this_property": ["Our DFT code, r²SCAN single point with density of states (20 atoms, 75 k-points, 500-point k-mesh for the density of states): 24 s on 16 vCPUs (AMD EPYC)."]}}